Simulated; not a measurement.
{"formula": "CsPbI2Br", "space_group": "Pnma", "property": "an insulator's quasiparticle gap, with spin–orbit coupling", "method": {"name": "G₀W₀ with spin–orbit coupling, starting from the crystal as relaxed in r²SCAN+rVV10", "program": "dft", "run_in": "G₀W₀ with spin–orbit coupling", "as_run": ["G₀W₀ from r²SCAN, by the DFT code, on the structure that r²SCAN+rVV10 relaxed in the DFT code, with the screening's full dependence on frequency and without phonons. Each band edge is then moved as spin–orbit coupling moves it in r²SCAN."], "by_quantity": ["band gap, least direct gap: G₀W₀ from r²SCAN, plus r²SCAN's shift by spin–orbit coupling"], "in_general": "One step of many-body perturbation theory corrects the band edges, usually r²SCAN's. With elements beyond Ni, each then moves as spin–orbit coupling moves it in r²SCAN. Excitons and phonons are left out. On 23 heavy-atom crystals it missed measured gaps by 0.2 eV on average and 0.9 at worst, mostly too wide. Beyond those, CsF's was 0.8 too narrow. Copper's filled d levels make gaps about 1 eV too narrow, probably partly because our basis is incomplete. The DFT code calculates the quasiparticle levels, and r²SCAN's with and without the coupling. Our own scripts extrapolate the first in plane waves and k-points, interpolate them onto the crystal's denser bands, and add the coupling's effect.", "caveats": ["No parameter was fitted to measurement, but r²SCAN is G₀W₀'s usual start here because it came nearest to measured gaps in tests, which may have included this crystal.", "The real perovskite has I and Br mixed. This is an ordered model of it."]}, "notes": ["G₀W₀ from r²SCAN, by the DFT code, on the structure that r²SCAN+rVV10 relaxed in the DFT code, with the screening's full dependence on frequency and without phonons. Each band edge is then moved as spin–orbit coupling moves it in r²SCAN."], "structure": {"cell": {"a": 8.96, "b": 11.59, "c": 8.555}, "sites": [["Cs", "4c", 0.0803, 0.25, 0.5038], ["Pb", "4a", 0, 0, 0], ["I", "8d", 0.2025, 0.5485, 0.6979], ["Br", "4c", 0.4802, 0.25, 0.5877]], "relaxed_in": "r²SCAN+rVV10", "starting_structure": "a guess, made by putting Br on a third of the I sites of the black orthorhombic CsPbI3 from the Crystallography Open Database"}, "values": {"band_gap_by_G₀W₀_plus_r²SCAN's_shift_by_spin–orbit_coupling_in_eV": 2.16, "least_direct_gap_by_G₀W₀_plus_r²SCAN's_shift_by_spin–orbit_coupling_in_eV": 2.16, "excess_of_the_least_direct_gap_over_the_band_gap_by_G₀W₀_plus_r²SCAN's_shift_by_spin–orbit_coupling_in_eV": 0}, "notes_on_the_results": {"notes": ["Band gap in G₀W₀, with spin–orbit coupling: 2.16 eV, direct, at Γ. Without the coupling the band gap is 3.22 eV. The steps and the error that follow are of that gap.", "In r²SCAN without rVV10, G₀W₀'s two edge states lie 2.15 eV apart. With bare exact exchange in place of r²SCAN's exchange and correlation they would lie 6.9 eV apart, so screening takes back 3.7 eV. The quasiparticles' weights Z are 0.79 at the top and 0.80 at the bottom.", "Convergence: 8 k-points, with the screening and the empty bands cut off at 100 eV, give an unconverged 2.99 eV. Extrapolating the mesh, from 4 and 8 points, changes that by +0.02 eV. Extrapolating the basis, by runs with harder PAW files and cutoffs of up to 260 eV on a coarser mesh, and by a remainder that is fitted to higher cutoffs in small cells, changes it by +0.21 eV. The numerical error is about ±0.06 eV, mostly from the basis."], "on_the_method": {"caveats": ["The numerical error is about ±0.06 eV, mostly from the basis."], "uncertainty_of_the_calculation": {"band gap": "0.06 eV"}}}, "run_times": {"this_calculation": ["G₀W₀@r²SCAN quasiparticle energies with their ground state, 2 runs (20 atoms): 1.7 min (4 k-points, 2,145 bands, 100 eV screening cutoff) and 1.8 min (1 k-point, 2,334 bands, 105 eV screening cutoff) on 16 vCPUs (Intel Xeon).", "G₀W₀@r²SCAN quasiparticle energies with their ground state, 3 runs (20 atoms): from 47 s (8 k-points, 2,145 bands, 100 eV screening cutoff) to 8.7 min (1 k-point, 8,621 bands, 260 eV screening cutoff) on 60 vCPUs (AMD EPYC), summing to 12 min.", "G₀W₀@r²SCAN quasiparticle energies with their ground state (20 atoms, 1 k-point, 2,145 bands, 100 eV screening cutoff): 51 s on 4 vCPUs (AMD EPYC).", "r²SCAN+rVV10 single point with band energies (20 atoms, 18 k-points, bands at 1 k-point): 17 s on 4 vCPUs (AMD EPYC).", "r²SCAN single point (20 atoms, 18 k-points): 21 s on 4 vCPUs (AMD EPYC).", "r²SCAN single point (20 atoms, 54 k-points): 10 s on 16 vCPUs (AMD EPYC).", "r²SCAN single point with band energies (20 atoms, 18 k-points, bands at 47 k-points): 16 s on 16 vCPUs (AMD EPYC).", "r²SCAN single point with band energies (20 atoms, 18 k-points, bands at 4 k-points): 18 s on 4 vCPUs (AMD EPYC).", "r²SCAN+SOC single point with band energies (20 atoms, 18 k-points, with a search for the band edges over many further k-points): 36 s on 16 vCPUs (AMD EPYC).", "Together these used 13 vCPU-hours."]}}